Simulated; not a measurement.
{"formula": "MgBeS2", "space_group": "I-42d", "property": "point defect", "of": {"defect": "Al on Be's site"}, "method": {"name": "r²SCAN supercell at one k-point, searched from several starting structures in PBEsol, corrected for its size, and set against HSE06's band edges", "program": "VASP 6.6.1, with our DFT code for the band edges and the permittivity, and pydefect 0.10.1 for the correction", "known_error": "Twenty donors' levels were 0.15 eV from measured ones on average, but the seven deeper than 0.1 eV were 0.4 off and the worst 1.4; formation energies were 0.5 eV off for Schottky and Frenkel pairs, nearly all in halides, and a like calculation of neutral oxygen vacancies was 0.8 eV off."}, "notes": ["Charges from +1 to −1 were calculated, in a supercell of 48 atoms whose images lie 9.9 Å apart. There, at one mean-value k-point, away from Γ, VASP relaxed eleven defect structures with PBEsol, and then, with r²SCAN, the best at each charge that the defect held. A relaxation stops, often at its first step in the second functional, once it is predicted to gain under 4 meV more in the first or 8 meV in the second, and that gain is counted. One that runs out of steps may have up to 50 meV left. The size correction (after Kumagai and Oba) uses a static permittivity of 7.1 to 7.4 by axis.", "The remaining notes are on the crystal's structure and ground state.", "The gap in r²SCAN is typically 20 to 30% too narrow, by our tests."], "caution": "Some of these results are doubtful; see the notes after them.", "structure": {"cell": {"a": 5.361, "c": 10.105}, "sites": [["Mg", "4a", 0, 0, 0], ["Be", "4b", 0, 0, 0.5], ["S", "8d", 0.2986, 0.25, 0.125]], "relaxed_in": "r²SCAN", "starting_structure": "a calculated one from the Alexandria database"}, "values": {"host_band_gap_eV": 4.18, "stable_charges": [1, 0], "transition_levels": [{"charges": "+1/0", "above_valence_band_eV": 4.07, "below_conduction_band_eV": 0.11, "kind": "shallow donor"}], "formation_energy_with_fermi_level_at_valence_band_top_eV": {"+1": -2.66, "0": 1.42, "-1": 5.61}, "formation_energy_with_fermi_level_in_mid_gap_eV": -0.57, "growth_for_these_energies": {"favours_the_defect": "most", "chemical_potentials_from_elements_at_0_K_eV": {"Al": 0.0, "Be": -0.29}, "in_equilibrium_with": ["the phases into which the crystal would decompose, in its place", "elemental Al", "solid BeS from the Materials Project", "solid MgS from the Materials Project", "solid MgAl₂S₄ from the Materials Project"]}}, "ground_state": {"method": "r²SCAN", "program": "our DFT code", "energy_above_hull_meV_per_atom": 63, "magnetic_order": "none"}, "notes_on_the_results": {"notes": ["Aligned by the mean electrostatic potential, HSE06's valence-band top lies 0.44 eV below r²SCAN's, and its conduction-band bottom 0.08 eV above r²SCAN's, whose gap is 3.66 eV with the supercell's settings. Unless it is said below, a deep level stays put while those edges move, so its depth changes by that edge's shift.", "The level (+1/0) is shallow: no deeper state of its electron was found by a search that began in PBEsol, and a hydrogen-like model with a calculated band mass of 0.41 free-electron masses binds it by roughly 0.11 eV. No negative state was found to be stable in the gap (though −1 misses by only 0.02 eV).", "At a charge of +1, it has 4 S at 2.23 Å, where Be had 4 S at 2.13 Å.", "At a charge of −1 it or the atoms near it can rearrange, but the best such structure that was found misses being stable by 0.02 eV where it comes nearest: it has 3 S at 2.32 Å and 2 Mg at 2.76 Å, where Be had 4 S at 2.13 Å (of which 1 S is now 3.01 Å away), and lies 0.9 Å off the site.", "These energies put the crystal 63 meV per atom above its competing phases of other formulas, so it is taken as level with them, which narrows the chemical potentials' range or fixes them.", "With the Fermi level less than 2.66 eV above the valence-band top its energy is below zero, so it would form until it had pushed the Fermi level back. No growth is in equilibrium with so unstable a crystal. Its own atoms' chemical potentials are on average 0.06 eV higher than those that are used, and one element's may be many times that, which would shift the formation energies, but not the levels.", "Only the nearest neighbours are listed, so longer bonds may be left out. HSE06 often makes so wide a gap too narrow, by a few tenths of an eV or, in the widest, by over 2 eV, so levels may lie further from one edge or both than is given, and one just inside the true gap may be missed. The edges' error also passes into the formation energies of charged states, and of those with a shallow or localised carrier."]}, "run_times": {"this_property": ["Our DFT code, r²SCAN single point (8 atoms, 75 k-points): 3 s on 4 vCPUs (Intel Xeon 6975P-C).", "Our DFT code, HSE06 single point (8 atoms, 32 k-points): 5 s on 16 vCPUs (AMD EPYC).", "Our DFT code, r²SCAN single point with band energies (8 atoms, 147 k-points, bands at 4 k-points): 3 s on 4 vCPUs (Intel Xeon 6975P-C).", "Our DFT code, r²SCAN DFPT Γ-point phonons, permittivity and Born charges with their ground state (8 atoms, 75 k-points, further k-points of its own for the field's response): 24 s on 4 vCPUs (AMD EPYC).", "pydefect, finite-size charge corrections, 11 runs: 2 to 3 s each on 4 vCPUs, summing to 23 s.", "Its runs, timed or not, include those on the perfect crystal, and any on an element, but not those behind its hull of competing phases."]}}